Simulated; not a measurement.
{"formula": "HfRuAl", "space_group": "Cmcm", "property": "optical response and colour of a metal", "method": {"name": "r²SCAN", "program": "dft", "known_error": "In our tests on 21 metals, its reflectance near 633 nm missed the measured one by 4 percentage points in the median, but by 19 to 28 in copper, TiN and AuAl₂, and in an earlier test by 38 in VN."}, "notes": ["The spectrum is that of independent particles, without local fields or spin–orbit coupling. The free electrons' damping isn't calculated, but taken as 0.1 eV. The transitions between bands are smeared by 0.1 eV, and their lifetimes, which would smooth peaks and dips, are left out.", "A reflectance is a flat surface's at normal incidence, and the colour is that of its mirror reflection in daylight. They and ε are means over polarisations. The film is free-standing and has that mean ε, and the sunlight is AM1.5G. The sphere is far smaller than the wavelength, and a value for a range is a mean over photon energy.", "The lowest plasmon is taken as the first energy at which ε₁ rises through zero with an ε₂ under 2, or under 5 if that zero is sharp. The strongest peak of energy loss can lie far higher. Over 8 eV ε₁ often grazes zero, so the plasmon can be many eV wide, and another zero could have counted. Its energy hasn't been tested against measurement."], "structure": {"cell": {"a": 4.096, "b": 9.245, "c": 5.323}, "sites": [["Hf", "4c", 0, 0.2862, 0.25], ["Ru", "4c", 0, 0.5908, 0.25], ["Al", "4a", 0, 0, 0]], "relaxed_in": "r²SCAN", "starting_structure": "a calculated one from the Alexandria database"}, "values": {"unscreened_plasma_energy_of_free_electrons_eV": 4.71, "least_unscreened_plasma_energy_over_polarisations_eV": 3.81, "polarisation_of_plasmon_and_onset": "along a", "lowest_plasmon_eV": 18.83, "interband_onset_eV": null, "reflectance_percent": {"450 nm": 47, "550 nm": 47, "633 nm": 46, "650 nm": 47}, "permittivity_at_633_nm": {"ε1": 4.9, "ε2": 16}, "interband_ε2": {"0.5 eV": 56, "0.75 eV": 28, "1 eV": 25, "1.25 eV": 17, "1.5 eV": 16, "2 eV": 15, "3 eV": 15, "5 eV": 9.2}, "colour_CIELAB": {"L*": 74, "a*": -2, "b*": 0, "C*": 2}, "sunlight_absorbed_by_an_opaque_piece_percent": 46, "daylight_through_a_10_nm_film_percent": 26, "width_of_hyperbolic_range_eV": 0.0, "absorption_of_a_small_sphere_in_water_um2_per_um3": {"400 to 700 nm": 14, "700 to 1350 nm": 6.5}, "mean_interband_ε2_from_800_to_2500_nm": 25}, "ground_state": {"method": "r²SCAN", "program": "dft", "energy_above_hull_meV_per_atom": 76, "magnetic_order": "none"}, "notes_on_the_results": {"notes": ["The free electrons' plasma energy is 4.71 eV (5.8 along a, 3.8 along b and 4.2 along c). The plasmon is given for light polarised along a, where the crystal conducts best. That polarisation's ε₁ first rises through zero at 1.87 eV, but with an ε₂ of 11 that is too damped to count as a plasmon. The lowest zero that is sharp, or has little loss, is the plasmon at 18.83 eV.", "For light polarised along a, the ε₂ of the transitions between bands is already over 1 at 0.3 eV, the lowest energy that is looked at, so no onset is given. A clear window, in which it stays under 1 just above the plasmon, is looked for only where the plasmon lies under 5 eV.", "At 633 nm, by axis, ε is 2.0 + 10i along a, 11 + 17i along b and 1.2 + 19i along c. Depending on the polarisation, it reflects 39% along a, 46% along b and 52% along c, a contrast of 13 points.", "The absorption of a small sphere of it in water has no strong, clear peak between 0.5 and 5 eV, but rises to 56 μm² per μm³ by 5 eV. The sphere's plasmon needs ε₁ near −3.5 and a small ε₂.", "From 3.88 eV to 5.60 eV, ε₁ is negative for one polarisation and positive for another, and that is the widest of several such stretches. But to count as hyperbolic it has to be larger in size than ε₂ in both, and no such range is 0.05 eV wide. Within that stretch it comes nearest at 4.26 eV, where ε is −2.2 + 15i along a, −3.4 + 16i along b and 2.5 + 12i along c."]}, "run_times": {"this_property": ["r²SCAN single point with independent-particle optics (6 atoms, 600 k-points, 300-point k-mesh for the optics, 98 bands, k·p interpolation between the k-points): 1.7 min on 4 vCPUs (AMD EPYC)."]}}